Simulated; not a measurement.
{"material": "amorphous Sr₀.₆Si₀.₄O₁.₄ on GaN", "family": "amorphous insulators on GaN and silicon carbide", "design": {"channel": "GaN", "host": "Sr", "guest": "Si", "share": 0.4, "nitrogen": 0}, "what": "one periodic stack of amorphous Sr₀.₆Si₀.₄O₁.₄ and GaN(0001), with two interfaces", "formula": "Ga120Sr28H18N120O75Si19", "method": "Quenched from the melt with the learned potential PET-MAD, and partly relaxed in r²SCAN with the channel's inner planes held. The barriers use this stack's line-up, HSE06 edges for the channel, and dielectric-dependent PBE0 edges for the vibrating glass. The channel is two mirrored halves, whose backs are capped with hydrogen and face each other across a gap.", "check_against_measurements": {"summary": "Barriers for holes were compared with 18 photoemission values from three groups, mostly of simple oxides on GaN. A change of insulator within one group's values was 0.63 eV off, against 1.03 eV for predicting no change, but among the metal oxides alone it was hardly better than predicting no change. Barriers for electrons failed the same check (1.6 eV off, no better than no change), and oxynitrides, the interface's own dipole and the other properties are unchecked.", "properties": {"barrier for holes": {"bar": "missed, with an error in a change of 0.63 eV, where 0.5 was allowed and predicting no change gives 1.03", "least_change_taken_as_resolved": "0.65 eV"}}, "failed": {"barrier for electrons": "an error in a change of 1.63 eV, against a bar of 0.50 and 1.60 for predicting no change"}}, "known_limit": "Against 12 measured cases on GaN and SiC, ten of this method's conduction edges were within about 0.8 eV, as often high as low. MgO's was about 3 eV too low, and that of an oxide of Al and Ti 1.5 eV too high. So a change in the barrier for electrons between insulators was no better than predicting none.", "caveats": ["By our own rule, a cell is partly crystallised if its cations' strongest Bragg peak is over half a perfect crystal's. Glassy ones have 0.15 to 0.4 of it, and some lie between.", "The hybrid's gaps of these glasses can miss those of real films by about 2 eV either way. Silica's is 9.9 eV against a measured 8.9 (Afanas'ev and Stesmans, 2000), and MgO's barriers on GaN are 2.3 eV for holes and 0.1 for electrons, against a measured 1.2 and 2.8 (Supardan and colleagues, 2019)."], "quench_ps": 13.8, "partly_crystallised": false, "strongest_bragg_peak_of_the_cations": 0.192, "barriers_ev": {"electrons": 2.562, "holes": 0.65}, "r2scan_gap_at_one_k_point_ev": 1.774, "largest_force_left_ev_angstrom": 0.192, "structure_from_learned_potential": {"lattice_angstrom": [[9.567, 5.524, 0.0], [-9.567, 5.524, 0.0], [0.0, 0.0, 49.643]], "sites_fractional": [["Ga", 0.0024, 0.4993, 0.5661], ["Ga", 0.1671, 0.8327, 0.5636], ["Ga", 0.9974, 0.9982, 0.5582], ["Ga", 0.1678, 0.3386, 0.5636], ["Ga", 0.3353, 0.669, 0.5655], ["Ga", 0.3353, 0.1634, 0.5658], ["Ga", 0.4995, 0.4997, 0.5629], ["Ga", 0.6629, 0.8291, 0.5663], ["Ga", 0.5001, 0.0006, 0.5648], ["Ga", 0.667, 0.3315, 0.5674], ["Ga", 0.8267, 0.6646, 0.5661], ["Ga", 0.838, 0.1675, 0.5685], ["N", 0.1669, 0.6668, 0.5521], ["N", 0.3328, 0.9999, 0.5511], ["N", 0.1676, 0.1669, 0.5534], ["N", 0.3352, 0.5031, 0.551], ["N", 0.501, 0.834, 0.5526], ["N", 0.4984, 0.3298, 0.5525], ["N", 0.6667, 0.6678, 0.551], ["N", 0.8293, 0.9965, 0.5528], ["N", 0.6701, 0.1655, 0.5534], ["N", 0.8353, 0.5018, 0.5539], ["N", 0.9968, 0.8299, 0.5523], ["N", 0.9987, 0.3326, 0.5517], ["Ga", 0.1666, 0.6658, 0.5129], ["Ga", 0.3339, 0.0003, 0.5124], ["Ga", 0.1691, 0.1686, 0.5124], ["Ga", 0.3341, 0.5013, 0.5123], ["Ga", 0.4999, 0.8331, 0.5132], ["Ga", 0.5005, 0.3326, 0.5132], ["Ga", 0.6671, 0.6674, 0.5125], ["Ga", 0.8302, 0.9999, 0.5127], ["Ga", 0.6676, 0.1669, 0.5139], ["Ga", 0.8336, 0.4998, 0.5139], ["Ga", 0.9992, 0.8306, 0.5122], ["Ga", 0.9988, 0.333, 0.513], ["N", 0.0, 0.5, 0.5], ["N", 0.1667, 0.8333, 0.5], ["N", 0.0, 0.0, 0.5], ["N", 0.1667, 0.3333, 0.5], ["N", 0.3333, 0.6667, 0.5], ["N", 0.3333, 0.1667, 0.5], ["N", 0.5, 0.5, 0.5], ["N", 0.6667, 0.8333, 0.5], ["N", 0.5, 0.0, 0.5], ["N", 0.6667, 0.3333, 0.5], ["N", 0.8333, 0.6667, 0.5], ["N", 0.8333, 0.1667, 0.5], ["Ga", 0.0, 0.5, 0.4605], ["Ga", 0.1667, 0.8333, 0.4605], ["Ga", 0.0, 0.0, 0.4605], ["Ga", 0.1667, 0.3333, 0.4605], ["Ga", 0.3333, 0.6667, 0.4605], ["Ga", 0.3333, 0.1667, 0.4605], ["Ga", 0.5, 0.5, 0.4605], ["Ga", 0.6667, 0.8333, 0.4605], ["Ga", 0.5, 0.0, 0.4605], ["Ga", 0.6667, 0.3333, 0.4605], ["Ga", 0.8333, 0.6667, 0.4605], ["Ga", 0.8333, 0.1667, 0.4605], ["N", 0.1667, 0.6667, 0.4477], ["N", 0.3333, 1.0, 0.4477], ["N", 0.1667, 0.1667, 0.4477], ["N", 0.3333, 0.5, 0.4477], ["N", 0.5, 0.8333, 0.4477], ["N", 0.5, 0.3333, 0.4477], ["N", 0.6667, 0.6667, 0.4477], ["N", 0.8333, 1.0, 0.4477], ["N", 0.6667, 0.1667, 0.4477], ["N", 0.8333, 0.5, 0.4477], ["N", 0.0, 0.8333, 0.4477], ["N", 1.0, 0.3333, 0.4477], ["Ga", 0.1667, 0.6667, 0.4082], ["Ga", 0.3333, 1.0, 0.4082], ["Ga", 0.1667, 0.1667, 0.4082], ["Ga", 0.3333, 0.5, 0.4082], ["Ga", 0.5, 0.8333, 0.4082], ["Ga", 0.5, 0.3333, 0.4082], ["Ga", 0.6667, 0.6667, 0.4082], ["Ga", 0.8333, 1.0, 0.4082], ["Ga", 0.6667, 0.1667, 0.4082], ["Ga", 0.8333, 0.5, 0.4082], ["Ga", 0.0, 0.8333, 0.4082], ["Ga", 1.0, 0.3333, 0.4082], ["N", 0.0, 0.5, 0.3953], ["N", 0.1667, 0.8333, 0.3953], ["N", 0.0, 0.0, 0.3953], ["N", 0.1667, 0.3333, 0.3953], ["N", 0.3333, 0.6667, 0.3953], ["N", 0.3333, 0.1667, 0.3953], ["N", 0.5, 0.5, 0.3953], ["N", 0.6667, 0.8333, 0.3953], ["N", 0.5, 0.0, 0.3953], ["N", 0.6667, 0.3333, 0.3953], ["N", 0.8333, 0.6667, 0.3953], ["N", 0.8333, 0.1667, 0.3953], ["Ga", 0.0, 0.5, 0.3559], ["Ga", 0.1667, 0.8333, 0.3559], ["Ga", 0.0, 0.0, 0.3559], ["Ga", 0.1667, 0.3333, 0.3559], ["Ga", 0.3333, 0.6667, 0.3559], ["Ga", 0.3333, 0.1667, 0.3559], ["Ga", 0.5, 0.5, 0.3559], ["Ga", 0.6667, 0.8333, 0.3559], ["Ga", 0.5, 0.0, 0.3559], ["Ga", 0.6667, 0.3333, 0.3559], ["Ga", 0.8333, 0.6667, 0.3559], ["Ga", 0.8333, 0.1667, 0.3559], ["N", 0.1667, 0.6667, 0.343], ["N", 0.3333, 1.0, 0.343], ["N", 0.1667, 0.1667, 0.343], ["N", 0.3333, 0.5, 0.343], ["N", 0.5, 0.8333, 0.343], ["N", 0.5, 0.3333, 0.343], ["N", 0.6667, 0.6667, 0.343], ["N", 0.8333, 1.0, 0.343], ["N", 0.6667, 0.1667, 0.343], ["N", 0.8333, 0.5, 0.343], ["N", 0.0, 0.8333, 0.343], ["N", 1.0, 0.3333, 0.343], ["H", 0.3333, 1.0, 0.3225], ["H", 0.1667, 0.1667, 0.3225], ["H", 0.3333, 0.5, 0.3225], ["H", 0.5, 0.8333, 0.3225], ["H", 0.6667, 0.6667, 0.3225], ["H", 0.6667, 0.1667, 0.3225], ["H", 0.8333, 0.5, 0.3225], ["H", 0.0, 0.8333, 0.3225], ["H", 1.0, 0.3333, 0.3225], ["Ga", 0.9987, 0.4971, 0.9978], ["Ga", 0.1632, 0.8297, 0.9969], ["Ga", 0.9987, 0.9894, 0.9999], ["Ga", 0.1629, 0.3273, 0.0006], ["Ga", 0.328, 0.6606, 0.9969], ["Ga", 0.3327, 0.1623, 0.0062], ["Ga", 0.4952, 0.4959, 0.0015], ["Ga", 0.6631, 0.8303, 0.007], ["Ga", 0.5004, 0.0019, 0.9953], ["Ga", 0.6691, 0.333, 0.001], ["Ga", 0.8313, 0.6616, 0.0006], ["Ga", 0.8391, 0.164, 0.9991], ["N", 0.1662, 0.6656, 0.012], ["N", 0.3353, 0.9963, 0.012], ["N", 0.1638, 0.1591, 0.0136], ["N", 0.3292, 0.4947, 0.0128], ["N", 0.4963, 0.8336, 0.0111], ["N", 0.4992, 0.3299, 0.014], ["N", 0.6626, 0.663, 0.0141], ["N", 0.8335, 0.9958, 0.0133], ["N", 0.6695, 0.1636, 0.011], ["N", 0.8329, 0.4981, 0.0138], ["N", 0.9965, 0.8266, 0.0131], ["N", 0.9994, 0.3297, 0.0132], ["Ga", 0.166, 0.6661, 0.051], ["Ga", 0.3334, 0.997, 0.0521], ["Ga", 0.1653, 0.1661, 0.0531], ["Ga", 0.3323, 0.5, 0.052], ["Ga", 0.4966, 0.8332, 0.0519], ["Ga", 0.5012, 0.3338, 0.0534], ["Ga", 0.6669, 0.6652, 0.0534], ["Ga", 0.8351, 0.0015, 0.053], ["Ga", 0.667, 0.1656, 0.0512], ["Ga", 0.8346, 0.5001, 0.0524], ["Ga", 0.0003, 0.8323, 0.0521], ["Ga", 0.9998, 0.3339, 0.0521], ["N", 0.0, 0.5, 0.0652], ["N", 0.1667, 0.8333, 0.0652], ["N", 0.0, 0.0, 0.0652], ["N", 0.1667, 0.3333, 0.0652], ["N", 0.3333, 0.6667, 0.0652], ["N", 0.3333, 0.1667, 0.0652], ["N", 0.5, 0.5, 0.0652], ["N", 0.6667, 0.8333, 0.0652], ["N", 0.5, 0.0, 0.0652], ["N", 0.6667, 0.3333, 0.0652], ["N", 0.8333, 0.6667, 0.0652], ["N", 0.8333, 0.1667, 0.0652], ["Ga", 0.0, 0.5, 0.1046], ["Ga", 0.1667, 0.8333, 0.1046], ["Ga", 0.0, 0.0, 0.1046], ["Ga", 0.1667, 0.3333, 0.1046], ["Ga", 0.3333, 0.6667, 0.1046], ["Ga", 0.3333, 0.1667, 0.1046], ["Ga", 0.5, 0.5, 0.1046], ["Ga", 0.6667, 0.8333, 0.1046], ["Ga", 0.5, 0.0, 0.1046], ["Ga", 0.6667, 0.3333, 0.1046], ["Ga", 0.8333, 0.6667, 0.1046], ["Ga", 0.8333, 0.1667, 0.1046], ["N", 0.1667, 0.6667, 0.1175], ["N", 0.3333, 1.0, 0.1175], ["N", 0.1667, 0.1667, 0.1175], ["N", 0.3333, 0.5, 0.1175], ["N", 0.5, 0.8333, 0.1175], ["N", 0.5, 0.3333, 0.1175], ["N", 0.6667, 0.6667, 0.1175], ["N", 0.8333, 1.0, 0.1175], ["N", 0.6667, 0.1667, 0.1175], ["N", 0.8333, 0.5, 0.1175], ["N", 0.0, 0.8333, 0.1175], ["N", 1.0, 0.3333, 0.1175], ["Ga", 0.1667, 0.6667, 0.1569], ["Ga", 0.3333, 1.0, 0.1569], ["Ga", 0.1667, 0.1667, 0.1569], ["Ga", 0.3333, 0.5, 0.1569], ["Ga", 0.5, 0.8333, 0.1569], ["Ga", 0.5, 0.3333, 0.1569], ["Ga", 0.6667, 0.6667, 0.1569], ["Ga", 0.8333, 1.0, 0.1569], ["Ga", 0.6667, 0.1667, 0.1569], ["Ga", 0.8333, 0.5, 0.1569], ["Ga", 0.0, 0.8333, 0.1569], ["Ga", 1.0, 0.3333, 0.1569], ["N", 0.0, 0.5, 0.1698], ["N", 0.1667, 0.8333, 0.1698], ["N", 0.0, 0.0, 0.1698], ["N", 0.1667, 0.3333, 0.1698], ["N", 0.3333, 0.6667, 0.1698], ["N", 0.3333, 0.1667, 0.1698], ["N", 0.5, 0.5, 0.1698], ["N", 0.6667, 0.8333, 0.1698], ["N", 0.5, 0.0, 0.1698], ["N", 0.6667, 0.3333, 0.1698], ["N", 0.8333, 0.6667, 0.1698], ["N", 0.8333, 0.1667, 0.1698], ["Ga", 0.0, 0.5, 0.2093], ["Ga", 0.1667, 0.8333, 0.2093], ["Ga", 0.0, 0.0, 0.2093], ["Ga", 0.1667, 0.3333, 0.2093], ["Ga", 0.3333, 0.6667, 0.2093], ["Ga", 0.3333, 0.1667, 0.2093], ["Ga", 0.5, 0.5, 0.2093], ["Ga", 0.6667, 0.8333, 0.2093], ["Ga", 0.5, 0.0, 0.2093], ["Ga", 0.6667, 0.3333, 0.2093], ["Ga", 0.8333, 0.6667, 0.2093], ["Ga", 0.8333, 0.1667, 0.2093], ["N", 0.1667, 0.6667, 0.2222], ["N", 0.3333, 1.0, 0.2222], ["N", 0.1667, 0.1667, 0.2222], ["N", 0.3333, 0.5, 0.2222], ["N", 0.5, 0.8333, 0.2222], ["N", 0.5, 0.3333, 0.2222], ["N", 0.6667, 0.6667, 0.2222], ["N", 0.8333, 1.0, 0.2222], ["N", 0.6667, 0.1667, 0.2222], ["N", 0.8333, 0.5, 0.2222], ["N", 0.0, 0.8333, 0.2222], ["N", 1.0, 0.3333, 0.2222], ["H", 0.3333, 1.0, 0.2427], ["H", 0.1667, 0.1667, 0.2427], ["H", 0.3333, 0.5, 0.2427], ["H", 0.5, 0.8333, 0.2427], ["H", 0.6667, 0.6667, 0.2427], ["H", 0.6667, 0.1667, 0.2427], ["H", 0.8333, 0.5, 0.2427], ["H", 0.0, 0.8333, 0.2427], ["H", 1.0, 0.3333, 0.2427], ["O", 0.8727, 0.1632, 0.6035], ["Sr", 0.5221, 0.8997, 0.7971], ["O", 0.7599, 0.5864, 0.7006], ["Si", 0.1841, 0.5067, 0.6132], ["O", 0.3639, 0.6504, 0.8061], ["O", 0.0422, 0.5902, 0.8663], ["Sr", 0.5134, 0.3446, 0.631], ["Si", 0.4654, 0.0441, 0.9287], ["O", 0.9114, 0.5421, 0.659], ["Sr", 0.2544, 0.9737, 0.688], ["Sr", 0.1034, 0.4958, 0.6875], ["O", 0.7818, 0.6411, 0.9648], ["Si", 0.0105, 0.1423, 0.9511], ["Si", 0.3868, 0.8236, 0.7218], ["O", 0.9801, 0.4775, 0.9625], ["Sr", 0.8929, 0.58, 0.7426], ["O", 0.0089, 0.2948, 0.7859], ["Si", 0.6517, 0.4912, 0.9532], ["Sr", 0.5423, 0.3065, 0.8908], ["Sr", 0.6517, 0.4124, 0.8175], ["O", 0.3328, 0.1332, 0.6036], ["O", 0.6469, 0.3514, 0.6729], ["O", 0.8227, 0.9418, 0.6776], ["Si", 0.4964, 0.6018, 0.8732], ["O", 0.8328, 0.3344, 0.7579], ["Si", 0.1204, 0.004, 0.8421], ["O", 0.7785, 0.5633, 0.8602], ["O", 0.0551, 0.5575, 0.779], ["O", 0.6388, 0.7948, 0.6034], ["Sr", 0.7916, 0.7667, 0.9229], ["O", 0.6667, 0.3274, 0.6033], ["Sr", 0.7844, 0.7973, 0.8416], ["O", 0.1572, 0.8513, 0.9618], ["Si", 0.983, 0.9687, 0.6827], ["O", 0.4551, 0.7973, 0.6943], ["O", 0.1827, 0.4794, 0.6447], ["O", 0.8686, 0.4235, 0.7052], ["O", 0.7131, 0.5655, 0.7749], ["O", 0.4166, 0.4567, 0.8892], ["O", 0.0374, 0.4988, 0.6028], ["O", 0.2227, 0.6984, 0.7227], ["O", 0.3185, 0.9512, 0.6444], ["O", 0.6588, 0.5085, 0.9216], ["O", 0.4014, 0.1499, 0.9283], ["O", 0.5072, 0.196, 0.8459], ["Sr", 0.1335, 0.6968, 0.8231], ["Sr", 0.2889, 0.5644, 0.7581], ["Si", 0.012, 0.4476, 0.8843], ["O", 0.7519, 0.0653, 0.7124], ["Sr", 0.1637, 0.9779, 0.9197], ["O", 0.8716, 0.147, 0.9623], ["Sr", 0.8656, 0.1764, 0.8298], ["O", 0.1703, 0.8584, 0.6004], ["Si", 0.3205, 0.9818, 0.6129], ["O", 0.5675, 0.3588, 0.7394], ["O", 0.1702, 0.1716, 0.7503], ["O", 0.0353, 0.1385, 0.9195], ["O", 0.4414, 0.3803, 0.7825], ["O", 0.6203, 0.6217, 0.6456], ["O", 0.85, 0.3777, 0.8119], ["O", 0.3659, 0.9155, 0.8334], ["Si", 0.5621, 0.4741, 0.7601], ["Sr", 0.3175, 0.4624, 0.9349], ["O", 0.9583, 0.3039, 0.8691], ["O", 0.0463, 0.1011, 0.7042], ["Sr", 0.1554, 0.2651, 0.8763], ["O", 0.9306, 0.2248, 0.672], ["O", 0.2567, 0.0749, 0.8198], ["O", 0.5267, 0.5162, 0.5992], ["O", 0.321, 0.2119, 0.7045], ["Si", 0.3691, 0.566, 0.8318], ["O", 0.2449, 0.4091, 0.8337], ["Sr", 0.9498, 0.2192, 0.7386], ["O", 0.6686, 0.0587, 0.6607], ["Sr", 0.9892, 0.7597, 0.6378], ["O", 0.3533, 0.8963, 0.9145], ["O", 0.5222, 0.0316, 0.9591], ["O", 0.6622, 0.3587, 0.9645], ["Sr", 0.1949, 0.2466, 0.7984], ["O", 0.4836, 0.1041, 0.7956], ["O", 0.3278, 0.6413, 0.9613], ["Si", 0.1936, 0.2194, 0.7188], ["O", 0.6784, 0.9427, 0.833], ["O", 0.4708, 0.8088, 0.7481], ["O", 0.0295, 0.8388, 0.8358], ["O", 0.9605, 0.7353, 0.8995], ["O", 0.1341, 0.474, 0.905], ["Sr", 0.3758, 0.1432, 0.7577], ["O", 0.6292, 0.7367, 0.8857], ["Si", 0.7988, 0.4854, 0.6836], ["Sr", 0.6451, 0.2135, 0.7167], ["Sr", 0.4934, 0.8423, 0.6416], ["O", 0.0665, 0.0098, 0.6542], ["O", 0.0031, 0.8462, 0.6946], ["O", 0.5181, 0.5687, 0.7411], ["Sr", 0.5109, 0.4551, 0.6977], ["O", 0.1948, 0.3684, 0.7171], ["O", 0.5247, 0.5742, 0.8401], ["Sr", 0.5087, 0.9181, 0.8731], ["O", 0.0281, 0.0789, 0.8342], ["O", 0.8769, 0.4562, 0.8989], ["O", 0.4551, 0.9743, 0.6009], ["O", 0.317, 0.6532, 0.6027], ["O", 0.8044, 0.687, 0.603], ["Sr", 0.8012, 0.2878, 0.9366], ["O", 0.1483, 0.2785, 0.9645], ["O", 0.1927, 0.3731, 0.5997], ["O", 0.3812, 0.6491, 0.8615], ["O", 0.6025, 0.1178, 0.9083], ["O", 0.4059, 0.9825, 0.7234], ["O", 0.9897, 0.9935, 0.9628], ["Si", 0.9346, 0.3939, 0.7844], ["Sr", 0.0559, 0.1995, 0.6338], ["Si", 0.7924, 0.0785, 0.6802], ["O", 0.5075, 0.4823, 0.9648], ["Si", 0.6483, 0.6587, 0.6143], ["O", 0.1829, 0.0558, 0.8719], ["Sr", 0.6493, 0.7989, 0.7172], ["Si", 0.4078, 0.0751, 0.825], ["Sr", 0.8092, 0.297, 0.6344], ["Sr", 0.1584, 0.672, 0.9356], ["Si", 0.9044, 0.5993, 0.8805]]}, "structure_after_r2scan": {"lattice_angstrom": [[9.567, 5.524, 0.0], [-9.567, 5.524, 0.0], [0.0, 0.0, 49.643]], "sites_fractional": [["Ga", 0.0044, 0.4999, 0.5659], ["Ga", 0.1672, 0.8339, 0.5644], ["Ga", 0.9979, 0.9993, 0.5591], ["Ga", 0.1677, 0.3375, 0.5642], ["Ga", 0.3358, 0.6694, 0.5654], ["Ga", 0.3357, 0.1647, 0.5661], ["Ga", 0.499, 0.4991, 0.5636], ["Ga", 0.6628, 0.8296, 0.5661], ["Ga", 0.4995, 0.0007, 0.5653], ["Ga", 0.6681, 0.3317, 0.5679], ["Ga", 0.8265, 0.6647, 0.5659], ["Ga", 0.8411, 0.1678, 0.5695], ["N", 0.168, 0.669, 0.5522], ["N", 0.3328, 0.0007, 0.5514], ["N", 0.1683, 0.1671, 0.5534], ["N", 0.3352, 0.5028, 0.5512], ["N", 0.501, 0.8349, 0.5526], ["N", 0.4995, 0.3305, 0.5528], ["N", 0.6657, 0.6671, 0.5511], ["N", 0.8296, 0.9967, 0.5529], ["N", 0.671, 0.1653, 0.554], ["N", 0.8362, 0.5022, 0.5539], ["N", 0.9971, 0.8307, 0.5526], ["N", 0.9998, 0.3326, 0.5518], ["Ga", 0.1668, 0.6663, 0.5131], ["Ga", 0.3339, 0.0004, 0.5127], ["Ga", 0.1691, 0.1687, 0.5126], ["Ga", 0.3341, 0.5011, 0.5126], ["Ga", 0.4999, 0.8335, 0.5133], ["Ga", 0.5007, 0.3328, 0.5134], ["Ga", 0.6667, 0.6671, 0.5126], ["Ga", 0.8303, 0.0, 0.5129], ["Ga", 0.6679, 0.1669, 0.5143], ["Ga", 0.8336, 0.4998, 0.514], ["Ga", 0.9993, 0.831, 0.5125], ["Ga", 0.9989, 0.3329, 0.5132], ["N", 0.0, 0.5, 0.5], ["N", 0.1667, 0.8333, 0.5], ["N", 0.0, 0.0, 0.5], ["N", 0.1667, 0.3333, 0.5], ["N", 0.3333, 0.6667, 0.5], ["N", 0.3333, 0.1667, 0.5], ["N", 0.5, 0.5, 0.5], ["N", 0.6667, 0.8333, 0.5], ["N", 0.5, 0.0, 0.5], ["N", 0.6667, 0.3333, 0.5], ["N", 0.8333, 0.6667, 0.5], ["N", 0.8333, 0.1667, 0.5], ["Ga", 0.0, 0.5, 0.4605], ["Ga", 0.1667, 0.8333, 0.4605], ["Ga", 0.0, 0.0, 0.4605], ["Ga", 0.1667, 0.3333, 0.4605], ["Ga", 0.3333, 0.6667, 0.4605], ["Ga", 0.3333, 0.1667, 0.4605], ["Ga", 0.5, 0.5, 0.4605], ["Ga", 0.6667, 0.8333, 0.4605], ["Ga", 0.5, 0.0, 0.4605], ["Ga", 0.6667, 0.3333, 0.4605], ["Ga", 0.8333, 0.6667, 0.4605], ["Ga", 0.8333, 0.1667, 0.4605], ["N", 0.1667, 0.6667, 0.4477], ["N", 0.3333, 1.0, 0.4477], ["N", 0.1667, 0.1667, 0.4477], ["N", 0.3333, 0.5, 0.4477], ["N", 0.5, 0.8333, 0.4477], ["N", 0.5, 0.3333, 0.4477], ["N", 0.6667, 0.6667, 0.4477], ["N", 0.8333, 1.0, 0.4477], ["N", 0.6667, 0.1667, 0.4477], ["N", 0.8333, 0.5, 0.4477], ["N", 0.0, 0.8333, 0.4477], ["N", 1.0, 0.3333, 0.4477], ["Ga", 0.1667, 0.6667, 0.4082], ["Ga", 0.3333, 1.0, 0.4082], ["Ga", 0.1667, 0.1667, 0.4082], ["Ga", 0.3333, 0.5, 0.4082], ["Ga", 0.5, 0.8333, 0.4082], ["Ga", 0.5, 0.3333, 0.4082], ["Ga", 0.6667, 0.6667, 0.4082], ["Ga", 0.8333, 1.0, 0.4082], ["Ga", 0.6667, 0.1667, 0.4082], ["Ga", 0.8333, 0.5, 0.4082], ["Ga", 0.0, 0.8333, 0.4082], ["Ga", 1.0, 0.3333, 0.4082], ["N", 0.0, 0.5, 0.3953], ["N", 0.1667, 0.8333, 0.3953], ["N", 0.0, 0.0, 0.3953], ["N", 0.1667, 0.3333, 0.3953], ["N", 0.3333, 0.6667, 0.3953], ["N", 0.3333, 0.1667, 0.3953], ["N", 0.5, 0.5, 0.3953], ["N", 0.6667, 0.8333, 0.3953], ["N", 0.5, 0.0, 0.3953], ["N", 0.6667, 0.3333, 0.3953], ["N", 0.8333, 0.6667, 0.3953], ["N", 0.8333, 0.1667, 0.3953], ["Ga", 0.0, 0.5, 0.3559], ["Ga", 0.1667, 0.8333, 0.3559], ["Ga", 0.0, 0.0, 0.3559], ["Ga", 0.1667, 0.3333, 0.3559], ["Ga", 0.3333, 0.6667, 0.3559], ["Ga", 0.3333, 0.1667, 0.3559], ["Ga", 0.5, 0.5, 0.3559], ["Ga", 0.6667, 0.8333, 0.3559], ["Ga", 0.5, 0.0, 0.3559], ["Ga", 0.6667, 0.3333, 0.3559], ["Ga", 0.8333, 0.6667, 0.3559], ["Ga", 0.8333, 0.1667, 0.3559], ["N", 0.1667, 0.6667, 0.343], ["N", 0.3333, 1.0, 0.343], ["N", 0.1667, 0.1667, 0.343], ["N", 0.3333, 0.5, 0.343], ["N", 0.5, 0.8333, 0.343], ["N", 0.5, 0.3333, 0.343], ["N", 0.6667, 0.6667, 0.343], ["N", 0.8333, 1.0, 0.343], ["N", 0.6667, 0.1667, 0.343], ["N", 0.8333, 0.5, 0.343], ["N", 0.0, 0.8333, 0.343], ["N", 1.0, 0.3333, 0.343], ["H", 0.3333, 1.0, 0.3225], ["H", 0.1667, 0.1667, 0.3225], ["H", 0.3333, 0.5, 0.3225], ["H", 0.5, 0.8333, 0.3225], ["H", 0.6667, 0.6667, 0.3225], ["H", 0.6667, 0.1667, 0.3225], ["H", 0.8333, 0.5, 0.3225], ["H", 0.0, 0.8333, 0.3225], ["H", 1.0, 0.3333, 0.3225], ["Ga", 0.0013, 0.5022, 0.9975], ["Ga", 0.1649, 0.8345, 0.9967], ["Ga", 0.9997, 0.993, 0.999], ["Ga", 0.164, 0.3306, 0.0008], ["Ga", 0.3304, 0.6653, 0.9969], ["Ga", 0.3331, 0.1644, 0.0053], ["Ga", 0.4963, 0.4986, 0.0012], ["Ga", 0.6643, 0.833, 0.0068], ["Ga", 0.5014, 0.0059, 0.9953], ["Ga", 0.6701, 0.3364, 0.0003], ["Ga", 0.8323, 0.665, 0.0006], ["Ga", 0.8396, 0.1682, 0.9988], ["N", 0.1682, 0.6699, 0.0119], ["N", 0.3366, 0.9995, 0.0122], ["N", 0.1645, 0.1615, 0.0133], ["N", 0.3306, 0.498, 0.0126], ["N", 0.4983, 0.8376, 0.0112], ["N", 0.5, 0.3322, 0.0135], ["N", 0.6631, 0.6654, 0.0141], ["N", 0.8348, 0.9995, 0.0128], ["N", 0.6706, 0.1675, 0.011], ["N", 0.8344, 0.5012, 0.0135], ["N", 0.9973, 0.8306, 0.0128], ["N", 0.0004, 0.3335, 0.0131], ["Ga", 0.1662, 0.6668, 0.0509], ["Ga", 0.3335, 0.9977, 0.0519], ["Ga", 0.1655, 0.1662, 0.0528], ["Ga", 0.3324, 0.5004, 0.0519], ["Ga", 0.4967, 0.8338, 0.0518], ["Ga", 0.5012, 0.3339, 0.053], ["Ga", 0.6669, 0.6654, 0.0533], ["Ga", 0.8354, 0.002, 0.0527], ["Ga", 0.6671, 0.1663, 0.0511], ["Ga", 0.8348, 0.5004, 0.0521], ["Ga", 0.0003, 0.8329, 0.0518], ["Ga", 0.9998, 0.3345, 0.0519], ["N", 0.0, 0.5, 0.0652], ["N", 0.1667, 0.8333, 0.0652], ["N", 0.0, 0.0, 0.0652], ["N", 0.1667, 0.3333, 0.0652], ["N", 0.3333, 0.6667, 0.0652], ["N", 0.3333, 0.1667, 0.0652], ["N", 0.5, 0.5, 0.0652], ["N", 0.6667, 0.8333, 0.0652], ["N", 0.5, 0.0, 0.0652], ["N", 0.6667, 0.3333, 0.0652], ["N", 0.8333, 0.6667, 0.0652], ["N", 0.8333, 0.1667, 0.0652], ["Ga", 0.0, 0.5, 0.1046], ["Ga", 0.1667, 0.8333, 0.1046], ["Ga", 0.0, 0.0, 0.1046], ["Ga", 0.1667, 0.3333, 0.1046], ["Ga", 0.3333, 0.6667, 0.1046], ["Ga", 0.3333, 0.1667, 0.1046], ["Ga", 0.5, 0.5, 0.1046], ["Ga", 0.6667, 0.8333, 0.1046], ["Ga", 0.5, 0.0, 0.1046], ["Ga", 0.6667, 0.3333, 0.1046], ["Ga", 0.8333, 0.6667, 0.1046], ["Ga", 0.8333, 0.1667, 0.1046], ["N", 0.1667, 0.6667, 0.1175], ["N", 0.3333, 1.0, 0.1175], ["N", 0.1667, 0.1667, 0.1175], ["N", 0.3333, 0.5, 0.1175], ["N", 0.5, 0.8333, 0.1175], ["N", 0.5, 0.3333, 0.1175], ["N", 0.6667, 0.6667, 0.1175], ["N", 0.8333, 1.0, 0.1175], ["N", 0.6667, 0.1667, 0.1175], ["N", 0.8333, 0.5, 0.1175], ["N", 0.0, 0.8333, 0.1175], ["N", 1.0, 0.3333, 0.1175], ["Ga", 0.1667, 0.6667, 0.1569], ["Ga", 0.3333, 1.0, 0.1569], ["Ga", 0.1667, 0.1667, 0.1569], ["Ga", 0.3333, 0.5, 0.1569], ["Ga", 0.5, 0.8333, 0.1569], ["Ga", 0.5, 0.3333, 0.1569], ["Ga", 0.6667, 0.6667, 0.1569], ["Ga", 0.8333, 1.0, 0.1569], ["Ga", 0.6667, 0.1667, 0.1569], ["Ga", 0.8333, 0.5, 0.1569], ["Ga", 0.0, 0.8333, 0.1569], ["Ga", 1.0, 0.3333, 0.1569], ["N", 0.0, 0.5, 0.1698], ["N", 0.1667, 0.8333, 0.1698], ["N", 0.0, 0.0, 0.1698], ["N", 0.1667, 0.3333, 0.1698], ["N", 0.3333, 0.6667, 0.1698], ["N", 0.3333, 0.1667, 0.1698], ["N", 0.5, 0.5, 0.1698], ["N", 0.6667, 0.8333, 0.1698], ["N", 0.5, 0.0, 0.1698], ["N", 0.6667, 0.3333, 0.1698], ["N", 0.8333, 0.6667, 0.1698], ["N", 0.8333, 0.1667, 0.1698], ["Ga", 0.0, 0.5, 0.2093], ["Ga", 0.1667, 0.8333, 0.2093], ["Ga", 0.0, 0.0, 0.2093], ["Ga", 0.1667, 0.3333, 0.2093], ["Ga", 0.3333, 0.6667, 0.2093], ["Ga", 0.3333, 0.1667, 0.2093], ["Ga", 0.5, 0.5, 0.2093], ["Ga", 0.6667, 0.8333, 0.2093], ["Ga", 0.5, 0.0, 0.2093], ["Ga", 0.6667, 0.3333, 0.2093], ["Ga", 0.8333, 0.6667, 0.2093], ["Ga", 0.8333, 0.1667, 0.2093], ["N", 0.1667, 0.6667, 0.2222], ["N", 0.3333, 1.0, 0.2222], ["N", 0.1667, 0.1667, 0.2222], ["N", 0.3333, 0.5, 0.2222], ["N", 0.5, 0.8333, 0.2222], ["N", 0.5, 0.3333, 0.2222], ["N", 0.6667, 0.6667, 0.2222], ["N", 0.8333, 1.0, 0.2222], ["N", 0.6667, 0.1667, 0.2222], ["N", 0.8333, 0.5, 0.2222], ["N", 0.0, 0.8333, 0.2222], ["N", 1.0, 0.3333, 0.2222], ["H", 0.3333, 1.0, 0.2427], ["H", 0.1667, 0.1667, 0.2427], ["H", 0.3333, 0.5, 0.2427], ["H", 0.5, 0.8333, 0.2427], ["H", 0.6667, 0.6667, 0.2427], ["H", 0.6667, 0.1667, 0.2427], ["H", 0.8333, 0.5, 0.2427], ["H", 0.0, 0.8333, 0.2427], ["H", 1.0, 0.3333, 0.2427], ["O", 0.8852, 0.1658, 0.6042], ["Sr", 0.5285, 0.9304, 0.7968], ["O", 0.8111, 0.6365, 0.6938], ["Si", 0.1896, 0.5065, 0.6129], ["O", 0.3781, 0.6807, 0.8056], ["O", 0.059, 0.6232, 0.8655], ["Sr", 0.5188, 0.3438, 0.6331], ["Si", 0.4718, 0.0632, 0.9289], ["O", 0.9538, 0.5721, 0.6567], ["Sr", 0.2578, 0.0045, 0.6896], ["Sr", 0.154, 0.5722, 0.6846], ["O", 0.7833, 0.6502, 0.9649], ["Si", 0.0132, 0.1549, 0.9506], ["Si", 0.3972, 0.8719, 0.7203], ["O", 0.9944, 0.4955, 0.962], ["Sr", 0.944, 0.6682, 0.7379], ["O", 0.0444, 0.3531, 0.7805], ["Si", 0.6552, 0.4998, 0.9529], ["Sr", 0.5426, 0.323, 0.8902], ["Sr", 0.6801, 0.4495, 0.8148], ["O", 0.3334, 0.1382, 0.6041], ["O", 0.6888, 0.386, 0.6717], ["O", 0.8301, 0.9702, 0.6834], ["Si", 0.5071, 0.6288, 0.8727], ["O", 0.8431, 0.3764, 0.7581], ["Si", 0.1373, 0.0407, 0.8401], ["O", 0.7982, 0.6003, 0.8579], ["O", 0.0844, 0.6098, 0.7727], ["O", 0.6381, 0.7969, 0.6031], ["Sr", 0.7942, 0.7786, 0.9229], ["O", 0.6703, 0.3306, 0.6037], ["Sr", 0.7986, 0.8335, 0.841], ["O", 0.162, 0.866, 0.9618], ["Si", 0.9888, 0.9997, 0.6913], ["O", 0.4646, 0.823, 0.6957], ["O", 0.1898, 0.4828, 0.6445], ["O", 0.9128, 0.4715, 0.7052], ["O", 0.7449, 0.6133, 0.7727], ["O", 0.4265, 0.4834, 0.8888], ["O", 0.0427, 0.4973, 0.6021], ["O", 0.2268, 0.7797, 0.7161], ["O", 0.3187, 0.9644, 0.6455], ["O", 0.6649, 0.5201, 0.9212], ["O", 0.4052, 0.167, 0.929], ["O", 0.5266, 0.2318, 0.845], ["Sr", 0.1346, 0.7205, 0.8203], ["Sr", 0.3124, 0.592, 0.7578], ["Si", 0.023, 0.4758, 0.8823], ["O", 0.7638, 0.1114, 0.7135], ["Sr", 0.1697, 0.9958, 0.9178], ["O", 0.8753, 0.162, 0.9618], ["Sr", 0.8869, 0.2183, 0.8251], ["O", 0.1678, 0.8642, 0.6012], ["Si", 0.319, 0.9866, 0.6137], ["O", 0.5871, 0.4088, 0.7369], ["O", 0.2235, 0.2413, 0.746], ["O", 0.0404, 0.1588, 0.9189], ["O", 0.4734, 0.4293, 0.782], ["O", 0.6262, 0.6336, 0.6458], ["O", 0.9048, 0.4489, 0.8107], ["O", 0.3801, 0.9514, 0.8324], ["Si", 0.5913, 0.5232, 0.759], ["Sr", 0.3193, 0.4723, 0.9343], ["O", 0.9688, 0.3346, 0.866], ["O", 0.0728, 0.1639, 0.7022], ["Sr", 0.1631, 0.2927, 0.8743], ["O", 0.9338, 0.2487, 0.6716], ["O", 0.276, 0.1143, 0.8185], ["O", 0.526, 0.5149, 0.6001], ["O", 0.3456, 0.2736, 0.696], ["Si", 0.3823, 0.5954, 0.8312], ["O", 0.2588, 0.4377, 0.8326], ["Sr", 0.9771, 0.3005, 0.7306], ["O", 0.6751, 0.0743, 0.6605], ["Sr", 0.9793, 0.7773, 0.638], ["O", 0.3612, 0.9176, 0.9138], ["O", 0.521, 0.0405, 0.9594], ["O", 0.6712, 0.3695, 0.9639], ["Sr", 0.2153, 0.2851, 0.7955], ["O", 0.5049, 0.1438, 0.795], ["O", 0.3387, 0.6551, 0.9612], ["Si", 0.2285, 0.2828, 0.7144], ["O", 0.6967, 0.9814, 0.8314], ["O", 0.4578, 0.8421, 0.7486], ["O", 0.0443, 0.8761, 0.8334], ["O", 0.9696, 0.7597, 0.8991], ["O", 0.1386, 0.4932, 0.9039], ["Sr", 0.4058, 0.1916, 0.7565], ["O", 0.6399, 0.763, 0.8855], ["Si", 0.841, 0.5196, 0.6813], ["Sr", 0.6705, 0.2677, 0.7169], ["Sr", 0.5061, 0.8623, 0.6421], ["O", 0.0598, 0.9992, 0.6624], ["O", 0.0053, 0.9054, 0.7135], ["O", 0.5474, 0.6208, 0.7409], ["Sr", 0.5572, 0.5193, 0.6945], ["O", 0.2277, 0.4315, 0.7136], ["O", 0.5379, 0.6046, 0.8398], ["Sr", 0.5219, 0.9486, 0.8718], ["O", 0.0477, 0.1188, 0.8321], ["O", 0.8865, 0.4824, 0.8966], ["O", 0.4515, 0.9757, 0.6015], ["O", 0.3208, 0.6537, 0.6024], ["O", 0.8023, 0.6884, 0.6026], ["Sr", 0.8202, 0.3132, 0.9342], ["O", 0.1523, 0.2876, 0.9645], ["O", 0.1957, 0.3701, 0.6004], ["O", 0.3924, 0.6766, 0.8611], ["O", 0.6103, 0.1406, 0.9091], ["O", 0.4405, 0.0394, 0.7211], ["O", 0.989, 0.0038, 0.9619], ["Si", 0.9648, 0.4487, 0.7808], ["Sr", 0.0693, 0.2083, 0.6384], ["Si", 0.7977, 0.106, 0.6813], ["O", 0.509, 0.4869, 0.9644], ["Si", 0.6468, 0.6608, 0.6141], ["O", 0.1961, 0.0871, 0.8704], ["Sr", 0.6642, 0.8566, 0.7235], ["Si", 0.4255, 0.1121, 0.824], ["Sr", 0.833, 0.3205, 0.6336], ["Sr", 0.1735, 0.6936, 0.9352], ["Si", 0.9182, 0.6285, 0.879]]}, "definitions": "The barrier for holes is the channel's valence edge less the insulator's, and that for electrons is the insulator's conduction edge less the channel's. By our own rule, the glass's valence edge passes over one filled level for every 20 anions, which in oxides usually puts it 0.2 to 0.7 eV under the highest, and with nitrogen can put it further. Its conduction edge passes over up to as many empty levels that are spread over fewer than ten atoms.", "run_times": ["r²SCAN and HSE06 on the channel's crystal (4 atoms): 11 s on 16 vCPUs (Intel Xeon).", "melt, quench and vibrations of the glass with PET-MAD, 6 runs (108 atoms): 1,565 to 3,192 s each on 4 vCPUs (AMD EPYC).", "r²SCAN relaxation of the glass in the DFT code, 6 runs (108 atoms): 127 to 496 s each on 16 vCPUs (AMD EPYC, Intel Xeon).", "levels of the glass in the DFT code, once with HSE06 and twice with dielectric-dependent PBE0, 6 runs (108 atoms): 203 to 370 s each on 16 vCPUs (AMD EPYC, Intel Xeon).", "melt and quench of the insulator on the channel with PET-MAD, 10 runs (290 atoms): 1,551 to 13,207 s each on 16 vCPUs (AMD EPYC).", "r²SCAN relaxation of the stack in the DFT code, 10 runs (380 atoms): 434 to 940 s each on 16 vCPUs (AMD EPYC, Intel Xeon)."]}